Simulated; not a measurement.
{"formula": "Cs2SrEuBi2", "space_group": "P-4m2", "property": "band gap", "method": {"name": "HSE06, without phonons or spin–orbit coupling", "program": "our DFT code", "known_error": "In our tests on three rock-salt chalcogenides of divalent europium, HSE06's gap was 1 to 1.5 eV narrower than the measured one, and we have no test on its other compounds."}, "notes": ["Whether the gap is direct is judged in the zone of the magnetic cell, which is twice as large as the crystal's primitive cell and folds its bands.", "With divalent europium this gap depends on the code: VASP's is usually about 0.3 eV narrower than our DFT code's.", "Spin–orbit coupling, which is left out, may narrow or close this gap.", "In our tests on 266 insulators with bismuth, it took 0.45 eV off the gap in the median, and up to 1.7.", "HSE06 with spin–orbit coupling isn't set up here for magnets.", "The remaining notes are on the crystal's structure and ground state.", "r²SCAN can make the volume of a compound of divalent Eu 5% too small.", "r²SCAN puts europium's filled 4f states too high, so the real gap may be much wider than r²SCAN's.", "The ground state's two gaps alone don't show whether spin–orbit coupling has inverted the bands.", "r²SCAN+rVV10 can choose the wrong magnetic order, or give one to a crystal that really has none."], "structure": {"cell": {"a": 5.688, "c": 8.94}, "sites": [["Cs", "2g", 0, 0.5, 0.3674], ["Sr", "1a", 0, 0, 0], ["Eu", "1b", 0.5, 0.5, 0], ["Bi", "2g", 0, 0.5, 0.8017]], "relaxed_in": "r²SCAN+rVV10", "starting_structure": "a calculated one from the Open Quantum Materials Database"}, "values": {"band_gap_eV": 1.35, "gap_type": "direct", "least_direct_gap_eV": 1.35, "band_gap_with_spin_orbit_eV": null}, "ground_state": {"method": "r²SCAN+rVV10", "program": "our DFT code", "energy_above_hull_meV_per_atom": 1, "band_gap_eV": 0.34, "band_gap_with_spin_orbit_eV": 0.11, "magnetic_order": "antiferromagnetic"}, "run_times": {"this_property": ["Our DFT code, HSE06 single point with band energies (12 atoms, 3×3×3 k-mesh, bands at 5 k-points, spin-polarised): 72 s on 16 vCPUs (Intel Xeon)."]}}